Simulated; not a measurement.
{"formula": "GaTeCl", "space_group": "Pnnm", "property": "point defect", "of": {"defect": "Te on Cl's site"}, "method": {"name": "DD-RSH-CAM supercell at one k-point, with the atoms held where r²SCAN+rVV10 left them after a search in PBEsol, and corrected for its size", "program": "VASP 6.6.1, with our DFT code for the band gap and the permittivities, and pydefect 0.10.1 for the correction"}, "notes": ["Charges from +3 to −1 were calculated, in a supercell of 48 atoms whose images lie 10.0 Å apart. There, at one mean-value k-point, away from Γ, VASP relaxed 15 defect structures with PBEsol, and then, with r²SCAN+rVV10, the best at each charge that the defect held. A relaxation stops, often at its first step in the second functional, once it is predicted to gain under 4 meV more in the first or 8 meV in the second, and that gain is counted. One that runs out of steps may have up to 50 meV left. The size correction (after Kumagai and Oba) uses a static permittivity of 5.5 to 11.6 by axis.", "Only the nearest neighbours are listed, so longer bonds may be left out.", "The remaining notes are on the crystal's structure and ground state.", "The gap in r²SCAN+rVV10 is typically 20 to 30% too narrow, by our tests.", "With spin–orbit coupling a gap in r²SCAN+rVV10 is usually too narrow, so it needn't be nearer the real one than the gap without."], "caution": "The crystal's structure or ground state is in some doubt; see the notes after the results.", "structure": {"cell": {"a": 5.847, "b": 14.401, "c": 4.086}, "sites": [["Ga", "4g", 0.0168, 0.1875, 0], ["Te", "4g", 0.2417, 0.3455, 0], ["Cl", "4g", 0.2622, 0.0727, 0]], "relaxed_in": "r²SCAN+rVV10", "starting_structure": "a measured one from the Crystallography Open Database"}, "values": {"host_band_gap_eV": 3.6, "stable_charges": [2, 1, 0, -1], "transition_levels": [{"charges": "+2/+1", "above_valence_band_eV": 0.4, "below_conduction_band_eV": 3.2}, {"charges": "+1/0", "above_valence_band_eV": 1.32, "below_conduction_band_eV": 2.28}, {"charges": "0/-1", "above_valence_band_eV": 2.14, "below_conduction_band_eV": 1.45}]}, "ground_state": {"method": "r²SCAN+rVV10", "program": "our DFT code", "energy_above_hull_meV_per_atom": 0, "magnetic_order": "none"}, "notes_on_the_results": {"notes": ["VASP then ran DD-RSH-CAM on five of the defect's structures and on the perfect cell, with the atoms held. Those are the states that were stable in r²SCAN or might become so, and the hybrid hasn't tested any other charge. The valence-band top is the perfect cell's highest level, moved by r²SCAN's step from its k-point to the true top, and the gap of 3.6 eV is DD-RSH-CAM's by our DFT code. These values leave out spin–orbit coupling, which narrows the ground state's gap by 0.16 eV. DD-RSH-CAM's share of exact exchange falls from 100% at short range to 18% at long range, which is the inverse of the crystal's electronic permittivity, and is half way between at 0.4 Å.", "As the Fermi level rises through the gap, the defect's charge goes from +2 to +1, then 0, then −1. (+2/+1) lies 0.40 eV above the valence-band top and 3.20 eV below the conduction-band bottom. (+1/0) lies 1.32 eV above the valence-band top and 2.28 eV below the conduction-band bottom. (0/−1) lies 2.14 eV above the valence-band top and 1.45 eV below the conduction-band bottom.", "Counting from the valence-band top, the study from r²SCAN+rVV10's energies, in HSE06's gap of 3.0 eV, has (+2/+1) at 0.13 eV; (+1/0) at 0.83 eV; (0/−1) at 1.61 eV. That puts (+2/+1) 2.90 eV, (+1/0) 2.20 eV and (0/−1) 1.42 eV below HSE06's conduction-band bottom.", "At a charge of −1, it has 1 Ga at 2.46 Å, where Cl had 1 Ga at 2.19 Å, and lies 0.3 Å off the site. At a charge of 0, with one unpaired electron and 70% of the atoms' spin on one Te, it has 1 Ga at 2.53 Å, where Cl had 1 Ga at 2.19 Å, and lies 0.3 Å off the site. At a charge of +1, it has 1 Ga at 2.61 Å and 1 Te at 2.79 Å, where Cl had 1 Ga at 2.19 Å, and lies 0.7 Å off the site. At a charge of +2, with one unpaired electron and 63% of the atoms' spin on one Te, it has 1 Ga at 2.71 Å, 1 Te at 2.85 Å and 1 Cl at 3.25 Å, where Cl had 1 Ga at 2.19 Å, and lies 0.7 Å off the site.", "The remaining notes are on the crystal's structure and ground state.", "Learned potentials relaxed some other structures of this formula and put them higher, and DFT didn't calculate them, so one may still be lower."], "on_the_method": {"known_error": "This sort of defect wasn't checked systematically, but donors' levels deeper than 0.1 eV were 0.4 eV from measured ones on average, and anion vacancies' 0.2 eV."}}, "run_times": {"this_property": ["Our DFT code, r²SCAN DFPT permittivity and Born charges with their ground state (12 atoms, 48 k-points, 210-point k-mesh for the density and further k-points of its own for the field's response): 1.7 min on 16 vCPUs (AMD EPYC).", "Our DFT code, RPA@r²SCAN dielectric matrix at one q-point with its ground state (12 atoms, 4 k-points, 1,435 empty bands, 150 eV screening cutoff): 42 s on 16 vCPUs (AMD EPYC).", "Our DFT code, DD-RSH-CAM single point (12 atoms, 24 k-points): 57 s on 16 vCPUs (AMD EPYC).", "Our DFT code, DD-RSH-CAM's screened stand-in single point with band energies (12 atoms, 24 k-points, bands at 2 k-points): 95 s on 16 vCPUs (AMD EPYC).", "Our DFT code, r²SCAN single point, 2 runs (12 atoms): 10 s (24 k-points) and 18 s (112 k-points) on 4 vCPUs (AMD EPYC).", "Our DFT code, r²SCAN single point with band energies (12 atoms, 24 k-points, bands at 58 k-points): 9 s on 16 vCPUs (AMD EPYC).", "Our DFT code, r²SCAN single point with band energies, 2 runs (12 atoms, 24 k-points): 8 s (bands at 7 k-points) and 17 s (bands at 27 k-points) on 4 vCPUs (AMD EPYC).", "Our DFT code, HSE06 single point with band energies (12 atoms, 24 k-points, bands at 2 k-points): 72 s on 16 vCPUs (AMD EPYC).", "Our DFT code, r²SCAN single point with band energies (12 atoms, 64 k-points, bands at 4 k-points): 17 s on 4 vCPUs (Intel Xeon).", "Our DFT code, r²SCAN DFPT Γ-point phonons, permittivity and Born charges with their ground state (12 atoms, 48 k-points, 210-point k-mesh for the density and further k-points of its own for the field's response): 1.7 min on 16 vCPUs (AMD EPYC).", "pydefect, finite-size charge corrections, 20 runs: 2 to 3 s each on 4 vCPUs (AMD EPYC), summing to 47 s.", "Its runs, timed or not, include those on the perfect crystal, and the semilocal search for the defect's structures."]}}